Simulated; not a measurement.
{"material": "LiIr", "structure_type": "space group P-6m2", "space_group": "P-6m2 (187)", "method": "Plane-wave PAW DFT, on a perfect, fully ordered crystal. r²SCAN, PBEsol and RPBE each relaxed it at 0 K within its space group, and searched its primitive cell for a lower electronic or magnetic state. Each keeps its own lattice. The main method is r²SCAN, whose lattice and moments any further method takes, with no such search. Spin–orbit coupling is left out unless it's named. Each film or square line is a flawless single crystal at 295 K, with the bulk's bands, and with walls that are assumed to scatter every electron diffusely. Grain boundaries, liners, surface states and confinement are left out, so the narrowest widths only show that model's limit. It's solved in the relaxation-time approximation, in which each state takes the transport time of the nearest patch of the Fermi surface in the bulk's full Boltzmann solution for scattering by phonons. A mean is over 192 evenly spread orientations, as for long grains in series.", "lab_check": "This model passed its lab check on elemental metals' films. With diffuse faces the main method differed from 16 measured rises in resistivity of thin single-crystal films, of 6 elemental metals and nearly all from one laboratory, by 39% on average (12 too low), where our limit for passing is 50%, and gave about half of the one magnet's. It differed from 12 less certain values by a factor of 1.5 on average. An earlier study of this model missed a stricter limit on more films. Lines are unchecked. No compound has a firm check.", "conventional_cell_by_method": {"r²SCAN": {"a_A": 2.6487, "c_A": 4.3648}, "PBEsol": {"a_A": 2.637, "c_A": 4.3625}, "RPBE": {"a_A": 2.6804, "c_A": 4.4412}}, "primitive_cell_in_r²SCAN": {"vectors_A": [[2.6487, 0.0, 0.0], [-1.3244, 2.2939, 0.0], [0.0, 0.0, 4.3648]], "fractional_sites": [["Li", 0.0, 0.0, 0.0], ["Ir", 0.3333, 0.6667, 0.5]]}, "largest_difference_from_a_fuller_solution_on_the_Cartesian_axes_at_5_to_20_nm_percent": {"r²SCAN": 23.0, "PBEsol": 22.0, "RPBE": 23.0, "r²SCAN with spin–orbit coupling": 12.0}, "widths_nm": [2, 3, 4, 5, 7, 10, 15, 20, 30, 50], "mean_resistivity_uohm_cm": {"r²SCAN": {"bulk": 414.0, "film": [1590.0, 1230.0, 1040.0, 919.0, 777.0, 667.0, 579.0, 534.0, 491.0, 458.0], "line": [3250.0, 2280.0, 1800.0, 1510.0, 1180.0, 935.0, 748.0, 656.0, 568.0, 502.0]}, "PBEsol": {"bulk": 357.0, "film": [1440.0, 1100.0, 930.0, 820.0, 691.0, 590.0, 509.0, 468.0, 428.0, 397.0], "line": [2980.0, 2080.0, 1640.0, 1370.0, 1070.0, 839.0, 666.0, 581.0, 499.0, 438.0]}, "RPBE": {"bulk": 405.0, "film": [1540.0, 1190.0, 1010.0, 892.0, 756.0, 649.0, 564.0, 521.0, 479.0, 447.0], "line": [3130.0, 2200.0, 1740.0, 1460.0, 1140.0, 908.0, 727.0, 639.0, 554.0, 490.0]}, "r²SCAN with spin–orbit coupling": {"bulk": 335.0, "film": [881.0, 713.0, 624.0, 568.0, 502.0, 451.0, 410.0, 390.0, 370.0, 355.0], "line": [1520.0, 1130.0, 928.0, 807.0, 668.0, 564.0, 484.0, 444.0, 406.0, 376.0]}}, "least_and_most_of_the_orientations_tried_in_r²SCAN_uohm_cm": {"film": {"5 nm": [6.89, 3060.0], "10 nm": [6.64, 2120.0], "20 nm": [6.51, 1650.0]}, "line": {"5 nm": [11.5, 5040.0], "10 nm": [9.19, 3040.0], "20 nm": [7.81, 2070.0]}}, "by_top_face_in_r²SCAN_uohm_cm": {"(0001), with the current along [11-20]": {"film": {"5 nm": 6.89, "10 nm": 6.64, "20 nm": 6.51}, "line": {"5 nm": 11.5, "10 nm": 9.19, "20 nm": 7.81}}, "(0001), with the current at right angles to [11-20]": {"film": {"5 nm": 6.89, "10 nm": 6.64, "20 nm": 6.51}, "line": {"5 nm": 13.8, "10 nm": 9.93, "20 nm": 8.05}}, "(10-10), with the current along [-12-10]": {"film": {"5 nm": 11.0, "10 nm": 8.98, "20 nm": 7.71}, "line": {"5 nm": 11.5, "10 nm": 9.19, "20 nm": 7.81}}, "(10-10), with the current at right angles to [-12-10]": {"film": {"5 nm": 2800.0, "10 nm": 2060.0, "20 nm": 1630.0}, "line": {"5 nm": 5040.0, "10 nm": 3040.0, "20 nm": 2070.0}}, "(11-20), with the current along [0001]": {"film": {"5 nm": 3060.0, "10 nm": 2120.0, "20 nm": 1650.0}, "line": {"5 nm": 5040.0, "10 nm": 3040.0, "20 nm": 2070.0}}, "(11-20), with the current at right angles to [0001]": {"film": {"5 nm": 13.3, "10 nm": 9.71, "20 nm": 7.94}, "line": {"5 nm": 13.7, "10 nm": 9.93, "20 nm": 8.05}}, "(10-11), with the current along [-12-10]": {"film": {"5 nm": 10.6, "10 nm": 8.7, "20 nm": 7.55}, "line": {"5 nm": 11.7, "10 nm": 9.39, "20 nm": 7.98}}, "(10-11), with the current at right angles to [-12-10]": {"film": {"5 nm": 2070.0, "10 nm": 1540.0, "20 nm": 1240.0}, "line": {"5 nm": 3770.0, "10 nm": 2300.0, "20 nm": 1580.0}}}, "mean_resistivity_of_a_10_nm_line": {"range_across_methods_as_percent_of_their_mean": 46.0, "over_copper's_in_the_same_functional": {"r²SCAN": 115.0, "PBEsol": 105.0, "RPBE": 105.0, "r²SCAN with spin–orbit coupling": 69.5}}, "mean_resistivity_of_a_5_nm_line": {"range_across_methods_as_percent_of_their_mean": 55.0, "over_copper's_in_the_same_functional": {"r²SCAN": 104.0, "PBEsol": 95.5, "RPBE": 94.6, "r²SCAN with spin–orbit coupling": 55.6}}, "run_times": ["r²SCAN relaxation of the crystal, with a search for lower electronic states, in the DFT code (2 atoms): 31 s on 32 vCPUs (AMD EPYC).", "PBEsol relaxation of the crystal, with a search for lower electronic states, in the DFT code (2 atoms): 56 s on 32 vCPUs (Intel Xeon).", "RPBE relaxation of the crystal, with a search for lower electronic states, in the DFT code (2 atoms): 16 s on 32 vCPUs (AMD EPYC).", "r²SCAN phonons and phonon-limited resistivity, in the DFT code (2 atoms): 41 s on one H100.", "PBEsol phonons and phonon-limited resistivity, in the DFT code (2 atoms): 35 s on one H100.", "RPBE phonons and phonon-limited resistivity, in the DFT code (2 atoms): 43 s on one H100.", "r²SCAN with spin–orbit coupling phonons and phonon-limited resistivity, in the DFT code (2 atoms): 83 s on one H100."]}